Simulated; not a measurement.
{"formula": "TeSO4", "space_group": "Cc", "property": "Raman spectrum", "method": {"name": "harmonic modes at Γ, from force constants, Born charges and Raman tensors by perturbation theory in r²SCAN, with Placzek's formula for a powder's areas at 532 nm and 300 K, off resonance", "program": "The DFT code, with our own scripts for the modes, their symmetries and their areas", "known_error": "In our tests on 40 insulators, half of 110 measured Raman lines were met within 1.4%, and nine in ten within 7%; the line of largest area was the one that is measured strongest in 8 of 10 crystals (whose spectra we took from memory), and no efficiency was set against a measured one."}, "notes": ["Strongest means of largest area. Widths aren't calculated, and a narrow line may stand taller.", "Only a few kinds of bond are examined in naming a mode's motion, so it may also stretch others.", "Stability away from Γ wasn't calculated.", "The values leave out spin–orbit coupling.", "The remaining notes are on the crystal's structure and ground state.", "The gap in r²SCAN is typically 20 to 30% too narrow, by our tests.", "With spin–orbit coupling a gap in r²SCAN is usually too narrow, so it needn't be nearer the real one than the gap without."], "structure": {"cell": {"a": 7.761, "b": 12.311, "c": 4.414, "beta": 120.8}, "sites": [["Te", "4a", 0, 0.1126, 0], ["S", "4a", 0.0228, 0.3736, 0.2621], ["O", "4a", -0.0015, 0.2534, 0.3208], ["O", "4a", 0.2083, 0.368, 0.1815], ["O", "4a", 0.3569, 0.0963, 0.401], ["O", "4a", 0.4788, 0.451, 0.8715]], "relaxed_in": "r²SCAN", "starting_structure": "a calculated one from the Alexandria database"}, "values": {"lines_allowed_by_symmetry": 33, "strongest_line_cm-1": 78, "strongest_line_percent_of_area": 22, "strongest_line_efficiency_1e-9_per_cm_per_sr": 590, "total_efficiency_1e-9_per_cm_per_sr": 2700, "lines": [{"frequency_cm-1": 78, "symmetry": "A′", "area_percent_of_strongest": 100, "kinetic_energy_and_motion": "O 70%, S 20%; turns SO₃ groups"}, {"frequency_cm-1": 84, "symmetry": "A″", "area_percent_of_strongest": 9, "kinetic_energy_and_motion": "Te 49%, O 41%"}, {"frequency_cm-1": 105, "symmetry": "A″", "area_percent_of_strongest": 2, "kinetic_energy_and_motion": "O 61%, S 36%; shifts SO₃ groups"}, {"frequency_cm-1": 109, "symmetry": "A″", "area_percent_of_strongest": 1, "kinetic_energy_and_motion": "O 79%; turns SO₃ groups"}, {"frequency_cm-1": 122, "symmetry": "A′", "area_percent_of_strongest": 11, "kinetic_energy_and_motion": "O 69%, S 20%; shifts SO₃ groups"}, {"frequency_cm-1": 132, "symmetry": "A″", "area_percent_of_strongest": 6, "kinetic_energy_and_motion": "O 59%, S 26%; shifts SO₃ groups"}, {"frequency_cm-1": 135, "symmetry": "A′", "area_percent_of_strongest": 16, "kinetic_energy_and_motion": "O 62%, Te 24%"}, {"frequency_cm-1": 163, "symmetry": "A″", "area_percent_of_strongest": 2, "kinetic_energy_and_motion": "Te 70%, O 28%"}, {"frequency_cm-1": 173, "symmetry": "A′", "area_percent_of_strongest": 16, "kinetic_energy_and_motion": "O 46%, Te 44%"}, {"frequency_cm-1": 181, "symmetry": "A″", "area_percent_of_strongest": 4, "kinetic_energy_and_motion": "O 63%, Te 20%, S 17%"}, {"frequency_cm-1": 199, "symmetry": "A′", "area_percent_of_strongest": 21, "kinetic_energy_and_motion": "O 51%, Te 33%, S 16%"}, {"frequency_cm-1": 222, "symmetry": "A″", "area_percent_of_strongest": 5, "kinetic_energy_and_motion": "O 49%, Te 49%"}, {"frequency_cm-1": 226, "symmetry": "A′", "area_percent_of_strongest": 9, "kinetic_energy_and_motion": "O 73%, Te 17%"}, {"frequency_cm-1": 249, "symmetry": "A″", "area_percent_of_strongest": 9, "kinetic_energy_and_motion": "O 86%"}, {"frequency_cm-1": 285, "symmetry": "A′", "area_percent_of_strongest": 29, "kinetic_energy_and_motion": "O 70%, Te 20%"}, {"frequency_cm-1": 303, "symmetry": "A″", "area_percent_of_strongest": 8, "kinetic_energy_and_motion": "O 88%"}, {"frequency_cm-1": 314, "symmetry": "A′", "area_percent_of_strongest": 11, "kinetic_energy_and_motion": "O 94%"}, {"frequency_cm-1": 405, "symmetry": "A′", "area_percent_of_strongest": 1, "kinetic_energy_and_motion": "O 89%; bends SO₃ groups"}, {"frequency_cm-1": 429, "symmetry": "A′", "area_percent_of_strongest": 47, "kinetic_energy_and_motion": "O 83%"}, {"frequency_cm-1": 434, "symmetry": "A″", "area_percent_of_strongest": 7, "kinetic_energy_and_motion": "O 88%; bends SO₃ groups"}, {"frequency_cm-1": 456, "symmetry": "A″", "area_percent_of_strongest": 1, "kinetic_energy_and_motion": "O 96%; stretches Te–O"}, {"frequency_cm-1": 498, "symmetry": "A′", "area_percent_of_strongest": 45, "kinetic_energy_and_motion": "O 76%, S 21%; bends SO₃ groups"}, {"frequency_cm-1": 505, "symmetry": "A″", "area_percent_of_strongest": 2, "kinetic_energy_and_motion": "O 72%, S 26%; bends SO₃ groups"}, {"frequency_cm-1": 596, "symmetry": "A′", "area_percent_of_strongest": 7, "kinetic_energy_and_motion": "O 58%, S 38%; stretches S–O antisymmetrically"}, {"frequency_cm-1": 599, "symmetry": "A″", "area_percent_of_strongest": 3, "kinetic_energy_and_motion": "O 58%, S 40%; stretches S–O antisymmetrically"}, {"frequency_cm-1": 612, "symmetry": "A′", "area_percent_of_strongest": 8, "kinetic_energy_and_motion": "O 88%; stretches Te–O"}, {"frequency_cm-1": 629, "symmetry": "A″", "area_percent_of_strongest": 2, "kinetic_energy_and_motion": "O 77%, S 22%; bends SO₃ groups"}, {"frequency_cm-1": 644, "symmetry": "A′", "area_percent_of_strongest": 14, "kinetic_energy_and_motion": "O 83%, S 15%; stretches Te–O"}, {"frequency_cm-1": 739, "symmetry": "A″", "area_percent_of_strongest": 2, "kinetic_energy_and_motion": "O 90%; stretches Te–O"}, {"frequency_cm-1": 934, "symmetry": "A′", "area_percent_of_strongest": 14, "kinetic_energy_and_motion": "O 63%, S 37%; stretches S–O"}, {"frequency_cm-1": 936, "symmetry": "A″", "area_percent_of_strongest": 2, "kinetic_energy_and_motion": "O 69%, S 31%; stretches S–O"}, {"frequency_cm-1": 1024, "symmetry": "A′", "area_percent_of_strongest": 26, "kinetic_energy_and_motion": "O 69%, S 31%; stretches S–O"}, {"frequency_cm-1": 1028, "symmetry": "A″", "area_percent_of_strongest": 12, "kinetic_energy_and_motion": "O 68%, S 32%; stretches S–O"}], "optical_modes_by_where_symmetry_allows_them": {"Raman and infrared": "16A′ + 17A″"}, "mean_electronic_permittivity": 3.96}, "ground_state": {"method": "r²SCAN", "program": "dft", "energy_above_hull_meV_per_atom": 90, "magnetic_order": "none"}, "notes_on_the_results": {"notes": ["For the three strongest lines, the sites with at least 15% of the kinetic energy are: O3 (55%) and S (20%) in the A′ line at 78 cm⁻¹; O4 (71%) in the A′ line at 429 cm⁻¹; O3 (28%), O1 (27%), S (21%) and O2 (18%) in the A′ line at 498 cm⁻¹. An element's sites are numbered in the structure's order.", "Polar modes are given at their transverse frequencies, with only the Raman area that is scattered within about 15 cm⁻¹ of those. Their longitudinal and oblique waves scatter at other frequencies, up to 1086 cm⁻¹, and are left out of the lines, the total and the shares."]}, "run_times": {"this_property": ["r²SCAN DFPT Γ-point phonons, permittivity and Born charges with their ground state (12 atoms, 54 k-points, further k-points of its own for the field's response): 22 s on 16 vCPUs (AMD EPYC).", "r²SCAN DFPT Raman tensors and χ⁽²⁾ with their ground state (12 atoms, 36 k-points, 96-point k-mesh for the density and further k-points of its own for the field's response): 1.8 min on 16 vCPUs (AMD EPYC).", "Together these used 34 vCPU-minutes."]}}